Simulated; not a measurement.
{"series": "Binding of C₂H₄NO₂⁻, to give Al(III) with n × glycinate, at a net charge of +3 − n", "what_changes": "the number of ligands, n", "about": "These values are gathered from the members' own records, and the series may have further members that aren't given here. A pair of members is compared in the methods that have both. The methods disagree on it if two put it in opposite orders, each by more than any stated margin, and it's otherwise too close to tell if one is within that margin. Signs are counted likewise. A percentage is null where the mean size is within the margin. Agreement between methods doesn't show that they're right.", "quantities": [{"quantity": "log₁₀ K of binding, with 12 outer waters", "methods_and_checks": ["Single points in def2-TZVPD and SMD water, with any CCSD(T) in a local approximation (DLPNO) and near its basis limit, on B3LYP-D4's structures and vibrations of the lowest forms that a learned potential proposed, at 25 °C. Any CCSD(T) has ωB97M-V's outer waters. All methods share their arrangements, which scatter by about 6 kJ/mol a solute, so small differences between members may be chance. Against 553 binding constants that were measured, or follow from measured constants, ωB97M-V's values with 12 outer waters were 2.5 powers of ten off on average (50% of their mean size), with a mean error of +1.8. The other methods' average misses were: PBE0-D3(BJ) 3.3, r²SCAN-D4 2.9, CCSD(T) 2.5 (on 131). Between like-charged cases that differ only in the ion or the ligand, the 2741 changes were off by 67% of their measured mean size, and 92% of the 1754 of a power of ten or more had the right sign. Within one oxidation state, the 2708 changes were off by 67% of their measured mean size, and 92% of the 1736 of a power of ten or more had the right sign. The check of ωB97M-V, whose marks were 2 powers of ten, 50% and 85%, was missed."], "members": [{"member": "n = 1", "note": "[Al(H₂O)₆]³⁺ + C₂H₄NO₂⁻ ⇌ [Al(C₂H₄NO₂)(H₂O)₄]²⁺ + 2 H₂O.", "ωB97M-V": 8.1, "PBE0-D3(BJ)": 9.1, "r²SCAN-D4": 7.5, "CCSD(T)": 9.0}, {"member": "n = 2", "note": "[Al(C₂H₄NO₂)(H₂O)₄]²⁺ + C₂H₄NO₂⁻ ⇌ [Al(C₂H₄NO₂)₂(H₂O)₂]⁺ + 2 H₂O.", "ωB97M-V": 7.5, "PBE0-D3(BJ)": 7.8, "r²SCAN-D4": 5.6, "CCSD(T)": 8.1}, {"member": "n = 3", "note": "[Al(C₂H₄NO₂)₂(H₂O)₂]⁺ + C₂H₄NO₂⁻ ⇌ [Al(C₂H₄NO₂)₃] + 2 H₂O.", "ωB97M-V": 3.5, "PBE0-D3(BJ)": 4.2, "r²SCAN-D4": 1.8, "CCSD(T)": 3.8}], "agreement": {"margin": 0.5, "all methods": {"on_each_member's_sign": {"agree": 3, "disagree": 0}, "on_each_pair's_order": {"agree": 3, "disagree": 0}}, "PBE0-D3(BJ) against ωB97M-V": {"on_each_member's_sign": {"agree": 3, "disagree": 0}, "on_each_pair's_order": {"agree": 3, "disagree": 0}, "mean_difference": 0.667, "mean_absolute_difference_as_percent_of_the_mean_size": 10.5, "mean_absolute_difference_in_changes_between_members_as_percent_of_their_mean_size": 15.2}, "r²SCAN-D4 against ωB97M-V": {"on_each_member's_sign": {"agree": 3, "disagree": 0}, "on_each_pair's_order": {"agree": 3, "disagree": 0}, "mean_difference": -1.4, "mean_absolute_difference_as_percent_of_the_mean_size": 22.0, "mean_absolute_difference_in_changes_between_members_as_percent_of_their_mean_size": 28.3}, "CCSD(T) against ωB97M-V": {"on_each_member's_sign": {"agree": 3, "disagree": 0}, "on_each_pair's_order": {"agree": 3, "disagree": 0}, "mean_difference": 0.6, "mean_absolute_difference_as_percent_of_the_mean_size": 9.4, "mean_absolute_difference_in_changes_between_members_as_percent_of_their_mean_size": 13.0}}}, {"quantity": "log₁₀ K of binding, with no outer waters", "methods_and_checks": ["Single points in def2-TZVPD and SMD water, with any CCSD(T) in a local approximation (DLPNO) and near its basis limit, on B3LYP-D4's structures and vibrations of the lowest forms that a learned potential proposed, at 25 °C. Each species' form was chosen by ωB97M-V, allowing for outer waters, and so needn't be its lowest without them, or in another method. Against 553 binding constants that were measured, or follow from measured constants, ωB97M-V's values with no outer waters were 9.3 powers of ten off on average (185% of their mean size), with a mean error of +9.3. The other methods' average misses were: PBE0-D3(BJ) 10.0, r²SCAN-D4 10.1, LC-ωPBE-D3(BJ) 10.4, CCSD(T) 9.1 (on 188). Between like-charged cases that differ only in the ion or the ligand, the 2741 changes were off by 121% of their measured mean size, and 93% of the 1754 of a power of ten or more had the right sign. Within one oxidation state, the 2708 changes were off by 120% of their measured mean size, and 93% of the 1736 of a power of ten or more had the right sign. The check of ωB97M-V, whose marks were 2 powers of ten, 50% and 85%, was missed."], "members": [{"member": "n = 1", "note": "[Al(H₂O)₆]³⁺ + C₂H₄NO₂⁻ ⇌ [Al(C₂H₄NO₂)(H₂O)₄]²⁺ + 2 H₂O.", "ωB97M-V": 19.6, "PBE0-D3(BJ)": 20.4, "r²SCAN-D4": 19.1, "LC-ωPBE-D3(BJ)": 21.1, "CCSD(T)": 20.5}, {"member": "n = 2", "note": "[Al(C₂H₄NO₂)(H₂O)₄]²⁺ + C₂H₄NO₂⁻ ⇌ [Al(C₂H₄NO₂)₂(H₂O)₂]⁺ + 2 H₂O.", "ωB97M-V": 17.4, "PBE0-D3(BJ)": 18.2, "r²SCAN-D4": 16.9, "LC-ωPBE-D3(BJ)": 18.9, "CCSD(T)": 17.9}, {"member": "n = 3", "note": "[Al(C₂H₄NO₂)₂(H₂O)₂]⁺ + C₂H₄NO₂⁻ ⇌ [Al(C₂H₄NO₂)₃] + 2 H₂O.", "ωB97M-V": 15.3, "PBE0-D3(BJ)": 15.8, "r²SCAN-D4": 14.9, "LC-ωPBE-D3(BJ)": 16.8, "CCSD(T)": 15.6}], "agreement": {"margin": 0.5, "all methods": {"on_each_member's_sign": {"agree": 3, "disagree": 0}, "on_each_pair's_order": {"agree": 3, "disagree": 0}}, "PBE0-D3(BJ) against ωB97M-V": {"on_each_member's_sign": {"agree": 3, "disagree": 0}, "on_each_pair's_order": {"agree": 3, "disagree": 0}, "mean_difference": 0.7, "mean_absolute_difference_as_percent_of_the_mean_size": 4.0, "mean_absolute_difference_in_changes_between_members_as_percent_of_their_mean_size": 7.0}, "r²SCAN-D4 against ωB97M-V": {"on_each_member's_sign": {"agree": 3, "disagree": 0}, "on_each_pair's_order": {"agree": 3, "disagree": 0}, "mean_difference": -0.467, "mean_absolute_difference_as_percent_of_the_mean_size": 2.7, "mean_absolute_difference_in_changes_between_members_as_percent_of_their_mean_size": 2.3}, "LC-ωPBE-D3(BJ) against ωB97M-V": {"on_each_member's_sign": {"agree": 3, "disagree": 0}, "on_each_pair's_order": {"agree": 3, "disagree": 0}, "mean_difference": 1.5, "mean_absolute_difference_as_percent_of_the_mean_size": 8.6, "mean_absolute_difference_in_changes_between_members_as_percent_of_their_mean_size": 0.0}, "CCSD(T) against ωB97M-V": {"on_each_member's_sign": {"agree": 3, "disagree": 0}, "on_each_pair's_order": {"agree": 3, "disagree": 0}, "mean_difference": 0.567, "mean_absolute_difference_as_percent_of_the_mean_size": 3.3, "mean_absolute_difference_in_changes_between_members_as_percent_of_their_mean_size": 14.0}}}, {"quantity": "the product's shortest bond from the centre to that ligand, in Å", "methods_and_checks": ["B3LYP-D4 in C-PCM water, with no outer waters. Each species' form was chosen by ωB97M-V, allowing for outer waters, and so needn't be its lowest without them, or in another method."], "members": [{"member": "n = 1", "note": "In [Al(C₂H₄NO₂)(H₂O)₄]²⁺.", "B3LYP-D4": 1.842}, {"member": "n = 2", "note": "In [Al(C₂H₄NO₂)₂(H₂O)₂]⁺.", "B3LYP-D4": 1.85}, {"member": "n = 3", "note": "In [Al(C₂H₄NO₂)₃].", "B3LYP-D4": 1.883}]}]}